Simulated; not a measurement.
{"formula": "Ca3Al3NbSi2O14", "space_group": "P321", "property": "electric field gradients and quadrupole couplings", "method": {"name": "r²SCAN", "program": "dft", "known_error": "In our tests on 74 crystals, 83 quadrupole couplings of various elements lay typically 10% from the measured ones, and within 25% four times in five, though small ones can be far off."}, "notes": ["The gradients are for atoms at rest. Vzz is the tensor's principal value of largest size. A coupling is the size of eQVzz/h, for the isotope's tabulated quadrupole moment Q (Stone, IAEA, INDC(NDS)-0833, 2021). A site's number counts its element's sites in the structure's order.", "The remaining notes are on the crystal's structure and ground state.", "In a wide-gap oxide of Ti, V, Nb, Ta, Mo or W, the gap in r²SCAN is typically 0 to 15% below the measured edge of absorption, by our tests."], "structure": {"cell": {"a": 8.01, "c": 4.912}, "sites": [["Ca", "3e", 0.4232, 0, 0], ["Al", "3f", 0.7435, 0, 0.5], ["Nb", "1a", 0, 0, 0], ["Si", "2d", "1/3", "2/3", 0.4558], ["O", "2d", "1/3", "2/3", 0.7812], ["O", "6g", 0.0904, 0.2269, 0.7579], ["O", "6g", 0.155, 0.6835, 0.3197]], "relaxed_in": "r²SCAN", "starting_structure": "a calculated one from the Materials Cloud three-dimensional crystals database, as copied in the data set Massive Atomic Diversity"}, "values": {"sites": {"Ca": {"Vzz_1e21_V_per_m2": -1.62, "asymmetry": 0.52, "isotope": "43Ca", "quadrupole_coupling_size_MHz": 1.59, "highest_NQR_line_MHz": 0.332}, "Al": {"Vzz_1e21_V_per_m2": -1.88, "asymmetry": 0.03, "Vzz_axis": "at 26° to its shortest bond (to O)", "isotope": "27Al", "quadrupole_coupling_size_MHz": 6.65, "highest_NQR_line_MHz": 1.99}, "Nb": {"Vzz_1e21_V_per_m2": -5.48, "asymmetry": 0.0, "isotope": "93Nb", "quadrupole_coupling_size_MHz": 42.4, "highest_NQR_line_MHz": 7.07}, "Si": {"Vzz_1e21_V_per_m2": -2.65, "asymmetry": 0.0}, "O1": {"Vzz_1e21_V_per_m2": 3.48, "asymmetry": 0.0, "isotope": "17O", "quadrupole_coupling_size_MHz": 2.15, "highest_NQR_line_MHz": 0.646}, "O2": {"Vzz_1e21_V_per_m2": 2.21, "asymmetry": 0.62, "isotope": "17O", "quadrupole_coupling_size_MHz": 1.37, "highest_NQR_line_MHz": 0.386}, "O3": {"Vzz_1e21_V_per_m2": 4.75, "asymmetry": 0.34, "isotope": "17O", "quadrupole_coupling_size_MHz": 2.94, "highest_NQR_line_MHz": 0.862}}}, "ground_state": {"method": "r²SCAN", "program": "dft", "energy_above_hull_meV_per_atom": 17, "magnetic_order": "none"}, "notes_on_the_results": {"notes": ["By Löwdin's projections, Al's p orbital along the axis of Vzz holds 0.42 electrons, and the two across it 0.40 each on average. These counts move charge from anions to cations, so they compare only between sites with like neighbours, and to about 0.03 electron. So small an imbalance says little about the gradient."]}, "run_times": {"this_property": ["r²SCAN single point with electric field gradients (23 atoms, 180 k-points): 15 s on 4 vCPUs (AMD EPYC).", "r²SCAN single point (23 atoms, 180 k-points): 20 s on 4 vCPUs (AMD EPYC).", "Together these used 2.3 vCPU-minutes."]}}